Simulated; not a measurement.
{"formula": "TaCo2", "space_group": "Fd-3m", "property": "relaxed structure and ground state", "method": {"name": "revPBE", "program": "dft", "in_general": "The crystal is relaxed with density functional theory in a plane-wave PAW code, using revPBE, a GGA functional, with spin. DFT starts from a learned potential's guess (PET-MAD or PET-OMat) where that lies near the starting structure, and from the starting structure too where the guess goes far. A few collinear magnetic orders are tried wherever a moment survives, and the relaxation keeps the starting symmetry unless such an order lowers it. All this is at 0 K, for perfectly ordered crystals, without zero-point energy, spin–orbit coupling, a Hubbard U or long-range dispersion forces."}, "caution": "Some of these results are doubtful; see the notes after them.", "values": {"volume_Å3_per_atom": 12.86, "density_g_per_cm3": 12.86, "formation_energy_eV_per_atom": -0.205, "band_gap_eV": 0.0, "magnetic_order": "ferromagnetic", "net_spin_moment_μB_per_formula_unit": 0.73, "largest_atomic_spin_moment_μB": 0.41}, "structure": {"origin_choice": 2, "cell": {"a": 6.758}, "sites": [["Ta", "8a", 0.125, 0.125, 0.125], ["Co", "16d", 0.5, 0.5, 0.5]], "relaxed_in": "revPBE", "starting_structure": "a measured one from the Crystallography Open Database", "before_relaxation": {"space_group": "Fd-3m", "origin_choice": 2, "cell": {"a": 6.71}, "sites": [["Ta", "8a", 0.125, 0.125, 0.125], ["Co", "16d", 0.5, 0.5, 0.5]]}}, "measured": ["Measured at an unlisted temperature: a = 6.710 Å (Dopovidi Akademii Nauk Ukrains'koi RSR, Seriya A: Fiziko-Tekhnichni ta Matematichni Nauki, page 852, 1971; COD 1525074). The relaxed volume is 2.2% larger."], "notes_on_the_results": {"notes": ["Relaxed TaCo₂: space group Fd-3m, 6 atoms in the primitive cell, 12.86 Å³ per atom, 12.86 g/cm³", "Neighbours: Ta has 12 Co at 2.80 Å and 4 Ta at 2.93 Å. Co has 6 Co at 2.39 Å and 6 Ta at 2.80 Å [icosahedron].", "Formation energy: −0.205 eV per atom, from bcc Ta (space group Im-3m) and ferromagnetic hcp Co (space group P6_3/mmc).", "Magnetism: ferromagnetic, with a net moment of 0.73 μB per formula unit (μ₀M = 0.221 T). The moments within atomic spheres, whose radii are about 0.4 of each atom's shortest bond and so grow with it, are Ta −0.06, Co 0.41 μB. DFT often gives a metal weak moments that the real one lacks, so these may not be real.", "This is the lowest state found from six collinear starts. On the structure relaxed from parallel spins, rougher runs with fewer k-points give the states these energies in meV per Co: parallel, 0; no moments, +7.8. With the full k-points, and relaxed only where that promised a gain, the best other state lies 7.0 meV per Co higher.", "Band gap (revPBE): none, so it is a metal. The density of states at the Fermi level, averaged over about 0.1 eV, is 1.31 per eV per atom. Its spin polarisation is 33%, in favour of the minority spin."]}, "run_times": {"this_calculation": ["revPBE single point, 7 runs: from 3 s (6 atoms, 432 k-points, light settings) to 22 s (12 atoms, 216 k-points, spin-polarised, light settings) on 4 vCPUs, summing to 84 s.", "revPBE relaxation (6 atoms, 8×8×8 k-mesh, spin-polarised, 6 steps): 19 s on 4 vCPUs (Intel Xeon).", "revPBE single point, 3 runs (spin-polarised, light settings): from 20 s (12 atoms, 216 k-points) to 93 s (12 atoms, 256 k-points) on 4 vCPUs (AMD EPYC), summing to 2.3 min.", "revPBE single point (6 atoms, 432 k-points, spin-polarised, light settings): 38 s on 16 vCPUs (Intel Xeon).", "revPBE single point with band energies (6 atoms, 11×11×11 k-mesh, bands at 108 k-points, spin-polarised): 30 s on 4 vCPUs (AMD EPYC).", "Together these used 28 vCPU-minutes."]}}